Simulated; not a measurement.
{"formula": "IrSi4P4", "space_group": "P1", "property": "electric field gradients and quadrupole couplings", "method": {"name": "r²SCAN", "program": "dft", "known_error": "These runs use's own PAW data, which differ from the ground state's."}, "notes": ["The gradients are for atoms at rest. Vzz is the tensor's principal value of largest size. A coupling is the size of eQVzz/h, for the isotope's tabulated quadrupole moment Q (Stone, IAEA, INDC(NDS)-0833, 2021). A site's number counts its element's sites in the structure's order.", "Spin–orbit coupling is left out, which can move the gradients at and beside Ir. In our tests it moved some heavy elements' by next to nothing, and Bi's in Bi₂Se₃ by over half."], "values": {"sites": {"Ir": {"Vzz_1e21_V_per_m2": -4.73, "asymmetry": 0.66, "Vzz_axis": "at 14° to its shortest bond (to Si)", "isotope": "191Ir", "quadrupole_coupling_size_MHz": 93.3, "highest_NQR_line_MHz": 50.0}, "Si1": {"Vzz_1e21_V_per_m2": 1.02, "asymmetry": 0.23}, "Si2": {"Vzz_1e21_V_per_m2": -4.98, "asymmetry": 0.41}, "Si3": {"Vzz_1e21_V_per_m2": -4.68, "asymmetry": 0.24}, "Si4": {"Vzz_1e21_V_per_m2": -5.03, "asymmetry": 0.27}, "P1": {"Vzz_1e21_V_per_m2": -1.83, "asymmetry": 0.59}, "P2": {"Vzz_1e21_V_per_m2": -2.06, "asymmetry": 0.32}, "P3": {"Vzz_1e21_V_per_m2": 2.38, "asymmetry": 0.6}, "P4": {"Vzz_1e21_V_per_m2": 2.03, "asymmetry": 0.76}}}, "structure": {"cell": {"a": 4.952, "b": 5.688, "c": 6.163, "alpha": 84.43, "beta": 68.28, "gamma": 70.84}, "sites": [["Ir", "1a", 0, 0, 0], ["Si", "1a", 0.2274, 0.3574, 0.4318], ["Si", "1a", 0.3523, 0.5962, 0.8905], ["Si", "1a", 0.6699, 0.776, 0.2339], ["Si", "1a", 0.8393, 0.979, 0.6896], ["P", "1a", 0.1638, 0.0229, 0.3217], ["P", "1a", 0.3381, 0.2366, 0.7597], ["P", "1a", 0.6213, 0.4185, 0.1278], ["P", "1a", 0.7628, 0.648, 0.5737]], "relaxed_in": "r²SCAN", "starting_structure": "a calculated one from the Alexandria database"}, "ground_state": {"method": "r²SCAN", "program": "dft", "energy_above_hull_meV_per_atom": 100, "magnetic_order": "none"}, "notes_on_the_results": {"notes": ["By Löwdin's projections in the DFT code, Ir's d orbitals hold 8.09 electrons, and dxy + dx²−y² − (dxz + dyz)/2 − dz² is −0.01, with z along the axis of Vzz. These counts move charge from anions to cations, so they compare only between sites with like neighbours, and to about 0.03 electron. A positive imbalance makes Vzz more positive, but uneven p orbitals, which aren't counted, often outweigh it.", "The gradient at Ir is less sure than the known error says.", "At Si1, Si2, Si3, Si4, P1, P2, P3 and P4, a coarser mesh of k-points may change the gradient by up to a quarter, or by 0.04 × 10²¹ V/m² where it is small."]}, "run_times": {"this_property": ["r²SCAN single point with electric field gradients (9 atoms, 2,873 k-points): 1.9 min on 16 vCPUs (Intel Xeon).", "r²SCAN single point with electric field gradients on a coarser k-mesh as a check (9 atoms, 1,404 k-points): 1.8 min on 4 vCPUs (Intel Xeon).", "r²SCAN single point (9 atoms, 640 k-points): 17 s on 16 vCPUs (AMD EPYC).", "Together these used 43 vCPU-minutes."]}}